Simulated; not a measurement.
{"formula": "Zr5MnFe4", "space_group": "P4/mmm", "property": "electric field gradients and quadrupole couplings", "method": {"name": "r²SCAN", "program": "dft", "known_error": "In our tests on 74 crystals, none a known magnet or with a U, 83 quadrupole couplings lay typically 10% from the measured ones, but small ones can be far off, and in four salts with nearly degenerate d orbitals Fe's Mössbauer splittings were mostly 1.6 to 3 times too large."}, "notes": ["The gradients are for atoms at rest. Vzz is the tensor's principal value of largest size. A coupling is the size of eQVzz/h, for the isotope's tabulated quadrupole moment Q (Stone, IAEA, INDC(NDS)-0833, 2021). A site's number counts its element's sites in the structure's order.", "The gradients are those of the magnetic state, whose order, uneven filling of the orbitals or slight distortion can give a site a gradient or an asymmetry that the structure's symmetry forbids. Where it makes a site's atoms differ, the largest is given. An NQR line leaves out the hyperfine field of that order, which would split it.", "The remaining notes are on the crystal's structure and ground state.", "r²SCAN puts the magnetic metals Cr, Fe and Co too low in energy beside many of their compounds, so one that has been made can seem unstable, most of all where that element is among its competing phases.", "r²SCAN can give a metal moments that are too large, or that the real one lacks, and can choose the wrong order."], "caution": "Some of these results are doubtful; see the notes after them.", "structure": {"cell": {"a": 3.196, "c": 16.423}, "sites": [["Zr", "1a", 0, 0, 0], ["Zr", "2g", 0, 0, 0.1938], ["Zr", "2g", 0, 0, 0.387], ["Mn", "1d", 0.5, 0.5, 0.5], ["Fe", "2h", 0.5, 0.5, 0.098], ["Fe", "2h", 0.5, 0.5, 0.2946]], "relaxed_in": "r²SCAN", "starting_structure": "a guess, made by putting other elements into a known structure and scaling its cell"}, "values": {"sites": {"Zr1": {"Vzz_1e21_V_per_m2": 1.86, "asymmetry": 0.09, "isotope": "91Zr", "quadrupole_coupling_size_MHz": 7.9, "highest_NQR_line_MHz": 2.37}, "Zr2": {"Vzz_1e21_V_per_m2": 1.79, "asymmetry": 0.15, "isotope": "91Zr", "quadrupole_coupling_size_MHz": 7.61, "highest_NQR_line_MHz": 2.27}, "Zr3": {"Vzz_1e21_V_per_m2": 1.2, "asymmetry": 0.93, "isotope": "91Zr", "quadrupole_coupling_size_MHz": 5.1, "highest_NQR_line_MHz": 1.36}, "Mn": {"Vzz_1e21_V_per_m2": -1.26, "asymmetry": 0.17, "Vzz_axis": "at right angles to c (towards a neighbouring Mn)", "isotope": "55Mn", "quadrupole_coupling_size_MHz": 10.1, "highest_NQR_line_MHz": 3.0}, "Fe1": {"Vzz_1e21_V_per_m2": -1.13, "asymmetry": 0.29}, "Fe2": {"Vzz_1e21_V_per_m2": 1.57, "asymmetry": 0.79}}}, "ground_state": {"method": "r²SCAN", "program": "dft", "energy_above_hull_meV_per_atom": 121, "magnetic_order": "antiferromagnetic", "kind_of_order_is_decided_in_this_method": false}, "notes_on_the_results": {"notes": ["By Löwdin's projections, Mn's d orbitals hold 5.59 electrons, and dxy + dx²−y² − (dxz + dyz)/2 − dz² is −0.15, with z along the axis of Vzz. These counts move charge from anions to cations, so they compare only between sites with like neighbours, and to about 0.03 electron. A positive imbalance makes Vzz more positive, but uneven p orbitals, which aren't counted, often outweigh it.", "At Zr1, Zr2, Zr3, Fe1 and Fe2, a coarser mesh of k-points may change the gradient by up to a quarter, or by 0.04 × 10²¹ V/m² where it is small.", "Where the asymmetry is near 1, Vzz's sign and axis say little.", "The remaining notes are on the crystal's structure and ground state.", "The magnetic order is undecided, since the lowest states are too close to rank with confidence.", "In its magnetic order, a distortion strains the crystal by up to 1.3%, which is averaged out in the structure that is given."]}, "run_times": {"this_property": ["r²SCAN single point with electric field gradients, 2 runs (20 atoms, spin-polarised): 46 s (264 k-points) and 89 s (576 k-points) on 16 vCPUs (AMD EPYC).", "r²SCAN single point (20 atoms, 256 k-points, spin-polarised): 68 s on 16 vCPUs (AMD EPYC).", "Together these used 54 vCPU-minutes."]}}